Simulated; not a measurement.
{"material": "amorphous SiO₂/largely crystalline HfO₂ with an oxide layer of 75% P and 25% La", "family": "dipole layers between amorphous silica and largely crystalline hafnia", "design": {"dopant": "La", "codopant": "P", "share": 75}, "added_cations_1e14_per_cm2": {"La": 1.81, "P": 5.44}, "method": "Learned potentials made this structure. NEP89 quenched the two films, and PET-MAD relaxed them, and then, with every mass set to 25 u, melted the middle of the stack at 5000 K, held it at 3200 K for 4.5 ps, cooled it to 1400 K in 9 ps and then to 100 K, and relaxed it. r²SCAN at 500 eV (PAW, Γ point, dipole correction) then relaxed it for up to 12 steps, towards 0.12 eV/Å. Atoms tagged 0 stayed where the potentials put them, and those tagged 2 moved as one body. The undoped stacks' and crystalline oxides' values were calculated beforehand in the DFT code, with the same PAW files. A threshold shift is the vacuum step of a blank, which is the same stack with a layer of HfO₂, less this stack's. In trials with P alone, no chain of bonds joined the silica to the hafnia in 3 of 16 cells. The shift of such a cell is that of two separate faces with the oxide between them, and not of a bonded gate stack.", "check_against_measurements": "This method missed its check: for six elements, differences between mean shifts were 0.32 V off, where 0.25 was allowed and predicting no change gives 0.44. That supports a large change's direction, and not its size. The other quantities are unchecked. No measured shift was compared for P.", "limits": "There is no silicon channel, gate metal or fixed charge, and the layer was put at the interface by hand. The potentials have no explicit long-range electrostatics. PET-MAD's energies favour large dipoles more than r²SCAN's do, so it probably exaggerates differences between layers. The slab's free faces can set its gap. The melt's height is fixed by an assumed volume for each oxide, which the added thickness mostly repeats.", "note": "This is one small glass. Its step scatters from glass to glass by 0.6 to 1.2 V, depending on the layer, so only the mean of many is a prediction. A state's shares are as the DFT code divides it among the atoms, and another division would give other shares.", "zero_of_the_shifts": "The blank only adds HfO₂ to HfO₂, which should shift nothing, yet its vacuum step lies 0.26 ± 0.05 V from that of the stack with no layer, for an unknown cause. So the zero of these shifts is unsure by about that much, and those from the blank were mostly more negative than the measured ones.", "threshold_shift_of_all_cells_V": {"mean": -0.51, "standard_error": 0.103, "cells": 127, "mean_from_the_stack_with_no_layer": -0.246}, "r2SCAN": {"vacuum_step_hafnia_less_silica_eV": -1.887, "slab_gap_eV": 4.212, "highest_filled_state_shares": {"O": 0.95, "Si": 0.04, "Hf": 0.0, "P": 0.0, "La": 0.01}, "lowest_empty_state_shares": {"O": 0.4, "Si": 0.0, "Hf": 0.6, "P": 0.0, "La": 0.0}, "threshold_shift_V": 0.11, "largest_force_left_eV_per_angstrom": 0.088, "dopants": {"La": {"effective_coordination_number": 4.02, "oxygen_bond_angstrom": 2.375, "share_of_its_oxygens_on_Si": 0.4, "share_of_its_oxygens_on_Hf": 0.2}, "P": {"effective_coordination_number": 3.88, "oxygen_bond_angstrom": 1.536, "share_of_its_oxygens_on_Si": 0.23, "share_of_its_oxygens_on_Hf": 0.55}}, "Si_O_Si_bridges": 43, "oxygens_on_one_Si": 11, "O_O_bonds": 0}, "structure_from_the_learned_potentials": {"cell_angstrom": [10.5, 10.5, 31.0], "elements": "O O Si O Si Si Si O O O O Si O O O O O O O Si O Si O Si O Si Si O O Si O Si O O O O O Si O O Si O Si Si O O Si O O O O Si Si O O O Si O Si O O O O O O O O Si O Si Si O O O O O Hf O O Hf Hf Hf O O Hf O O O O O Hf O O Hf Hf Hf Hf O O O O O Hf O Hf O O O Hf O O O O O O O Hf Hf Hf Hf Hf O Hf Hf O O O O O O Hf O O Hf O O O Hf O O Hf O O O P P O O O La O O O O La O O P P O O O O P O O O O O P", "tags": "10101110010010010110101010010010010000111011101000000100111001110110001011212111111121122221121212111121122121122222111111212111111121111221111111111111111111111111111111", "positions_angstrom": [[3.856, 1.424, 10.257], [4.858, 1.587, 7.863], [5.015, 6.9, 9.718], [4.294, 5.002, 6.942], [0.646, 3.26, 11.8], [3.425, 2.055, 11.726], [5.916, 5.78, 14.182], [9.667, 4.363, 6.346], [8.791, 8.791, 8.489], [1.881, 2.403, 11.322], [9.619, 6.216, 8.009], [8.195, 3.984, 6.967], [4.485, 5.958, 10.927], [8.882, 0.385, 5.395], [7.023, 5.058, 6.611], [10.018, 3.326, 10.656], [2.601, 3.229, 6.13], [3.535, 1.045, 12.966], [7.636, 2.492, 10.821], [2.325, 1.642, 6.231], [1.144, 4.758, 12.093], [7.65, 1.052, 6.24], [9.456, 6.259, 18.648], [9.894, 7.629, 8.746], [5.26, 8.858, 12.64], [5.708, 5.776, 7.198], [1.197, 8.036, 6.47], [9.696, 6.393, 12.7], [0.794, 8.129, 8.067], [0.125, 5.529, 6.916], [5.769, 8.237, 10.166], [8.999, 10.402, 8.495], [2.305, 1.253, 7.834], [4.32, 5.845, 13.622], [0.942, 1.291, 5.488], [7.701, 0.554, 7.792], [5.988, 5.991, 8.786], [3.509, 1.893, 8.741], [6.902, 10.361, 11.203], [7.689, 7.801, 11.754], [4.753, 5.012, 12.225], [0.524, 9.231, 5.617], [6.409, 8.821, 11.529], [6.896, 8.35, 15.549], [1.763, 7.373, 12.788], [8.339, 3.732, 8.564], [0.788, 6.139, 12.898], [3.242, 3.494, 8.75], [4.696, 9.592, 7.307], [5.389, 7.23, 6.537], [7.774, 2.646, 6.188], [4.857, 0.524, 6.605], [4.173, 8.086, 7.214], [8.244, 5.261, 10.751], [3.883, 7.493, 8.708], [3.593, 0.827, 5.622], [8.515, 3.755, 10.185], [6.009, 4.8, 15.462], [8.8, 6.682, 11.384], [1.544, 5.079, 7.576], [6.196, 0.616, 5.707], [0.116, 2.356, 13.168], [6.33, 5.012, 12.761], [9.874, 7.322, 10.324], [0.556, 6.672, 5.849], [9.164, 0.493, 9.973], [4.16, 3.517, 12.031], [10.387, 0.167, 5.975], [2.803, 8.039, 6.354], [2.924, 4.26, 7.345], [8.079, 0.939, 11.086], [10.269, 0.291, 7.585], [5.024, 2.798, 22.301], [8.422, 0.98, 22.783], [6.027, 4.534, 23.782], [7.085, 7.639, 16.999], [1.752, 6.28, 24.758], [5.605, 7.772, 19.7], [4.924, 1.284, 20.119], [1.571, 5.974, 20.969], [6.65, 4.042, 17.148], [7.229, 6.767, 18.732], [5.55, 2.306, 16.988], [8.082, 2.478, 16.876], [9.437, 1.031, 24.536], [0.488, 7.681, 21.15], [7.24, 0.558, 19.069], [6.025, 1.033, 23.789], [8.223, 2.781, 24.883], [3.082, 8.032, 24.72], [6.915, 6.286, 23.163], [4.994, 9.757, 22.06], [6.74, 7.157, 14.414], [1.752, 9.777, 24.762], [4.011, 8.015, 22.859], [6.916, 2.782, 23.164], [1.514, 7.92, 17.547], [8.221, 6.276, 24.879], [3.414, 5.036, 20.714], [5.023, 8.32, 15.72], [7.712, 2.759, 21.177], [3.076, 7.814, 20.96], [9.439, 4.532, 24.523], [2.375, 6.992, 15.738], [9.966, 2.019, 17.511], [3.078, 1.029, 24.709], [0.0, 2.773, 23.82], [8.387, 8.058, 22.819], [6.915, 9.783, 23.167], [8.361, 4.594, 22.779], [2.471, 6.185, 22.872], [8.221, 9.777, 24.889], [10.5, 6.279, 23.823], [10.499, 9.777, 23.831], [6.025, 8.033, 23.79], [0.712, 4.526, 25.596], [4.024, 4.506, 22.853], [3.913, 1.15, 22.852], [5.748, 9.813, 19.915], [8.652, 4.519, 20.687], [6.902, 0.779, 17.068], [7.384, 9.771, 21.202], [9.437, 8.032, 24.532], [9.076, 8.293, 20.916], [3.08, 4.533, 24.708], [5.398, 5.538, 18.224], [2.952, 1.76, 18.545], [2.521, 9.716, 22.84], [3.588, 8.092, 17.767], [0.094, 4.714, 20.871], [4.057, 6.464, 19.378], [1.089, 9.203, 18.892], [0.712, 1.032, 25.605], [8.6, 0.976, 20.643], [2.016, 6.451, 18.93], [7.786, 6.363, 20.987], [9.873, 1.844, 19.442], [1.751, 2.778, 24.756], [0.711, 8.026, 25.604], [8.494, 5.204, 16.564], [1.668, 9.424, 20.779], [5.03, 6.303, 22.315], [10.101, 10.07, 20.996], [2.654, 2.822, 22.959], [9.703, 5.332, 17.459], [1.655, 5.667, 15.685], [10.346, 4.008, 17.803], [2.55, 1.077, 21.004], [8.688, 8.647, 15.208], [3.109, 2.101, 16.172], [5.31, 9.902, 17.746], [9.827, 0.435, 14.7], [0.41, 6.14, 16.72], [8.905, 0.752, 12.501], [3.19, 9.131, 13.429], [0.849, 5.43, 14.422], [7.578, 4.56, 18.951], [3.46, 1.013, 19.735], [4.326, 9.102, 16.824], [3.307, 10.03, 16.163], [0.851, 10.394, 12.796], [3.506, 9.946, 19.598], [0.457, 9.076, 16.097], [9.628, 9.712, 15.742], [8.184, 8.445, 19.229], [6.743, 10.027, 15.551], [2.37, 4.458, 16.176], [1.03, 1.708, 16.445], [9.073, 0.043, 16.935], [10.276, 0.811, 13.215]]}, "structure_after_r2SCAN": {"cell_angstrom": [10.5, 10.5, 31.0], "elements": "O O Si O Si Si Si O O O O Si O O O O O O O Si O Si O Si O Si Si O O Si O Si O O O O O Si O O Si O Si Si O O Si O O O O Si Si O O O Si O Si O O O O O O O O Si O Si Si O O O O O Hf O O Hf Hf Hf O O Hf O O O O O Hf O O Hf Hf Hf Hf O O O O O Hf O Hf O O O Hf O O O O O O O Hf Hf Hf Hf Hf O Hf Hf O O O O O O Hf O O Hf O O O Hf O O Hf O O O P P O O O La O O O O La O O P P O O O O P O O O O O P", "tags": "10101110010010010110101010010010010000111011101000000100111001110110001011212111111121122221121212111121122121122222111111212111111121111221111111111111111111111111111111", "positions_angstrom": [[3.844, 1.506, 10.284], [4.858, 1.587, 7.863], [5.05, 6.953, 9.692], [4.294, 5.002, 6.942], [0.652, 3.45, 11.782], [3.454, 2.213, 11.732], [5.795, 6.162, 14.201], [9.667, 4.363, 6.346], [8.791, 8.791, 8.489], [1.911, 2.597, 11.364], [9.619, 6.216, 8.009], [8.195, 3.984, 6.967], [4.499, 6.078, 10.931], [8.882, 0.385, 5.395], [7.023, 5.058, 6.611], [10.05, 3.471, 10.614], [2.601, 3.229, 6.13], [3.557, 1.201, 12.962], [7.665, 2.565, 10.821], [2.325, 1.642, 6.231], [1.133, 4.942, 12.11], [7.65, 1.052, 6.24], [9.318, 6.828, 18.582], [9.894, 7.629, 8.746], [5.168, 8.944, 12.485], [5.708, 5.776, 7.198], [1.197, 8.036, 6.47], [9.634, 6.496, 12.711], [0.794, 8.129, 8.067], [0.125, 5.529, 6.916], [5.839, 8.299, 10.052], [8.999, 10.402, 8.495], [2.305, 1.253, 7.834], [4.215, 6.072, 13.597], [0.942, 1.291, 5.488], [7.701, 0.554, 7.792], [5.988, 5.991, 8.786], [3.509, 1.893, 8.741], [6.901, 10.44, 11.171], [7.648, 7.881, 11.744], [4.745, 5.192, 12.262], [0.524, 9.231, 5.617], [6.382, 8.903, 11.449], [6.711, 8.815, 15.535], [1.675, 7.584, 12.706], [8.339, 3.732, 8.564], [0.74, 6.33, 12.878], [3.242, 3.494, 8.75], [4.696, 9.592, 7.307], [5.389, 7.23, 6.537], [7.774, 2.646, 6.188], [4.857, 0.524, 6.605], [4.173, 8.086, 7.214], [8.196, 5.322, 10.756], [3.883, 7.493, 8.708], [3.593, 0.827, 5.622], [8.521, 3.832, 10.174], [5.842, 5.253, 15.526], [8.75, 6.752, 11.38], [1.544, 5.079, 7.576], [6.196, 0.616, 5.707], [0.035, 2.586, 13.126], [6.299, 5.318, 12.855], [9.86, 7.344, 10.327], [0.556, 6.672, 5.849], [9.173, 0.528, 9.96], [4.22, 3.67, 12.058], [10.387, 0.167, 5.975], [2.803, 8.039, 6.354], [2.924, 4.26, 7.345], [8.085, 1.006, 11.055], [10.269, 0.291, 7.585], [4.794, 3.33, 22.312], [8.201, 1.497, 22.788], [5.798, 5.064, 23.785], [6.819, 8.129, 17.004], [1.524, 6.81, 24.762], [5.433, 8.266, 19.728], [4.781, 1.782, 20.149], [1.364, 6.507, 20.95], [6.498, 4.5, 17.187], [7.061, 7.266, 18.727], [5.395, 2.768, 17.0], [7.928, 2.96, 16.862], [9.209, 1.561, 24.54], [0.285, 8.216, 21.155], [7.07, 1.063, 19.055], [5.797, 1.563, 23.792], [7.995, 3.311, 24.886], [2.853, 8.562, 24.723], [6.686, 6.816, 23.167], [4.778, 10.278, 22.074], [6.54, 7.585, 14.439], [1.524, 10.307, 24.765], [3.782, 8.543, 22.863], [6.687, 3.312, 23.167], [1.404, 8.43, 17.532], [7.993, 6.805, 24.882], [3.201, 5.546, 20.754], [4.806, 8.884, 15.649], [7.483, 3.278, 21.2], [2.874, 8.346, 20.961], [9.21, 5.062, 24.527], [2.248, 7.463, 15.686], [9.798, 2.547, 17.538], [2.849, 1.559, 24.713], [-0.228, 3.303, 23.823], [8.158, 8.586, 22.822], [6.687, 10.313, 23.17], [8.132, 5.117, 22.794], [2.247, 6.726, 22.878], [7.992, 10.307, 24.892], [10.271, 6.809, 23.826], [10.271, 10.307, 23.835], [5.796, 8.563, 23.794], [0.484, 5.056, 25.599], [3.791, 5.036, 22.854], [3.696, 1.676, 22.863], [5.581, 10.305, 19.894], [8.466, 5.011, 20.708], [6.758, 1.251, 17.04], [7.181, 10.292, 21.208], [9.209, 8.562, 24.535], [8.867, 8.812, 20.92], [2.851, 5.063, 24.711], [5.245, 6.0, 18.301], [2.816, 2.338, 18.608], [2.294, 10.24, 22.849], [3.501, 8.496, 17.781], [-0.105, 5.239, 20.909], [3.899, 6.954, 19.407], [0.941, 9.69, 18.882], [0.483, 1.562, 25.609], [8.393, 1.505, 20.638], [1.84, 6.963, 18.944], [7.628, 6.871, 20.975], [9.644, 2.447, 19.482], [1.523, 3.308, 24.76], [0.482, 8.556, 25.607], [8.317, 5.725, 16.557], [1.472, 9.946, 20.77], [4.818, 6.833, 22.308], [9.897, 10.597, 20.961], [2.42, 3.346, 22.968], [9.548, 5.863, 17.419], [1.561, 6.117, 15.712], [10.178, 4.533, 17.772], [2.394, 1.594, 21.02], [8.499, 9.076, 15.266], [2.956, 2.588, 16.264], [5.174, 10.363, 17.729], [9.678, 0.825, 14.728], [0.271, 6.632, 16.659], [8.908, 0.853, 12.47], [3.13, 9.32, 13.36], [0.844, 5.715, 14.438], [7.464, 5.061, 18.951], [3.317, 1.535, 19.762], [4.151, 9.569, 16.847], [3.028, 10.464, 16.347], [0.834, 10.629, 12.974], [3.334, 10.479, 19.572], [0.258, 9.503, 16.148], [9.442, 10.148, 15.792], [7.97, 8.965, 19.232], [6.594, 10.501, 15.519], [2.287, 4.97, 16.321], [0.855, 2.201, 16.485], [8.899, 0.515, 16.964], [10.22, 1.05, 13.25]]}, "run_times": ["melt and quench of 2 cells with the learned potential PET-MAD, 64 runs (170 atoms): 2,454 to 5,757 s each on 4 vCPUs (AMD EPYC, Intel Xeon).", "r²SCAN relaxation, 128 runs (170 atoms): 108 to 1,222 s each on 16 vCPUs (AMD EPYC, Intel Xeon).", "HSE06 single point, 4 runs (170 atoms): 408 to 921 s each on 16 vCPUs (AMD EPYC, Intel Xeon)."]}